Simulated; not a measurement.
{"formula": "Cs3Na3Bi2", "space_group": "P3m1", "property": "effective masses", "method": {"name": "r²SCAN+rVV10 without spin–orbit coupling or phonons, as the bare bands' conductivity masses, averaged over each edge's carriers at 300 K", "program": "The DFT code and BoltzTraP2 26.3.1"}, "notes": ["A carrier's mass is the harmonic mean over directions.", "The distance to the next band is the least at one k-point, among the states within 0.1 eV of the edge.", "Spin–orbit coupling splits a degenerate valence top, and can make the holes' density-of-states mass lighter.", "The remaining notes are on the crystal's structure and ground state.", "Without spin–orbit coupling, the gap in r²SCAN+rVV10 of a compound of Pb, Bi or Po can be far wider than the real one, as it is in PbTe and Bi₂Te₃.", "With spin–orbit coupling a gap in r²SCAN+rVV10 is usually too narrow, so it needn't be nearer the real one than the gap without."], "caution": "Some of these results are doubtful; see the notes after them.", "values": {"electron_mass_mₑ": 0.13, "electron_masses_by_direction_mₑ": {"in the ab plane": 0.11, "along c": 0.18}, "electron_density_of_states_mass_mₑ": 0.12, "effective_density_of_conduction_states_at_300_K_per_cm3": 1e+18, "conduction_bottom_at": "Γ", "distance_to_the_next_conduction_band_eV": 1.63, "hole_mass_mₑ": 5.2, "hole_masses_by_direction_mₑ": {"in the ab plane": 3.8, "along c": 23}, "hole_density_of_states_mass_mₑ": 10, "effective_density_of_valence_states_at_300_K_per_cm3": 8.1e+20, "valence_top_at": "Γ", "distance_to_the_next_valence_band_eV": 0.0}, "structure": {"cell": {"a": 5.683, "c": 12.607}, "sites": [["Cs", "1a", 0, 0, 0], ["Cs", "1a", 0, 0, 0.3303], ["Cs", "1b", "1/3", "2/3", 0.5048], ["Na", "1b", "1/3", "2/3", 0.7943], ["Na", "1c", "2/3", "1/3", 0.1646], ["Na", "1c", "2/3", "1/3", 0.7028], ["Bi", "1a", 0, 0, 0.6867], ["Bi", "1b", "1/3", "2/3", 0.1715]], "relaxed_in": "r²SCAN+rVV10", "starting_structure": "a calculated one from the Open Quantum Materials Database"}, "ground_state": {"method": "r²SCAN+rVV10", "program": "dft", "energy_above_hull_meV_per_atom": 43, "magnetic_order": "none"}, "notes_on_the_results": {"notes": ["Spin–orbit coupling, which is left out, takes much of HSE06's gap, so the real masses may be far from these, and even several times lighter.", "Two bands meet at the valence top, to within 5 meV.", "With spin–orbit coupling HSE06 leaves little or no gap, so the real crystal may be a semimetal without these band edges.", "The remaining notes are on the crystal's structure and ground state.", "Spin–orbit coupling takes the ground state's density of states at the Fermi level from 0.00 to 0.03 per eV per atom."], "on_the_method": {"known_error": "We have no test on bands as narrow as its holes', whose masses depend strongly on the functional, and whose real carriers often hop as small polarons."}}, "run_times": {"this_property": ["r²SCAN+rVV10 single point with band energies (8 atoms, 72 k-points, bands at 31 k-points): 20 s on 4 vCPUs (Intel Xeon).", "r²SCAN+rVV10 single point with band energies, 5 runs (8 atoms, 72 k-points): from 14 s (bands at 53 k-points) to 29 s (bands at 320 k-points) on 16 vCPUs (Intel Xeon), summing to 1.8 min.", "BoltzTraP2, band interpolation and Boltzmann transport (8 atoms, 5 bands, 477 irreducible k-points): 14 s on 4 vCPUs (AMD EPYC).", "Together these used 32 vCPU-minutes."]}}